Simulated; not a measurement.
{"formula": "Na2Co(SeO4)2·2H2O", "space_group": "P-1", "property": "refractive index and optical absorption", "method": {"name": "r²SCAN+U by independent particles, moved to HSE06's gap, without excitons, local fields, phonons or spin–orbit coupling", "program": "dft", "known_error": "We have no test on magnets, and in our tests on 54 other crystals with direct gaps over 1.2 eV, it missed the refractive index measured below the gap by 3% on average."}, "notes": ["In a magnet one shift for all transitions is crude, and those within an ion's own shell, which colour many such crystals, are missing.", "The onsets share the error of HSE06's gap. In our tests on 44 magnetic insulators of 3d metals, HSE06 missed the measured gap, mostly an edge of absorption, by 0.7 eV on average, and was usually too wide.", "The remaining notes are on the crystal's structure and ground state.", "In our tests on oxides, the gap in r²SCAN with a U missed measured ones by 0.5 eV on average, and was about as often too wide as too narrow.", "r²SCAN+U can choose the wrong magnetic order, or give one to a crystal that really has none."], "structure": {"cell": {"a": 5.526, "b": 5.939, "c": 7.172, "alpha": 108.56, "beta": 98.63, "gamma": 107.51}, "sites": [["Na", "2i", 0.3442, 0.7186, 0.2504], ["Co", "1a", 0, 0, 0], ["H", "2i", 0.0807, 0.1554, 0.7012], ["H", "2i", 0.14, 0.1218, 0.3905], ["Se", "2i", 0.3289, 0.6663, 0.7601], ["O", "2i", 0.0695, 0.9584, 0.2721], ["O", "2i", 0.0787, 0.6626, 0.8647], ["O", "2i", 0.2843, 0.3656, 0.6281], ["O", "2i", 0.3509, 0.8314, 0.6167], ["O", "2i", 0.4023, 0.228, 0.0489]], "relaxed_in": "r²SCAN+U (U = 2.3 eV on Co)", "starting_structure": "a measured one from the Crystallography Open Database"}, "values": {"refractive_index_at_long_wavelengths": 1.69, "electronic_permittivity": 2.84, "refractive_index_at_589_nm": 1.71, "refractive_index_at_589_nm_by_polarisation": {"at 25° from a": 1.7, "at 43° from c": 1.71, "at 44° from b": 1.72}, "birefringence_at_long_wavelengths": 0.023, "birefringence_at_589_nm": 0.021, "abbe_number": 47, "onset_of_direct_absorption_at_1_per_μm_eV": 5.22, "onset_above_band_gap_eV": 0.74, "onset_of_direct_absorption_at_10_per_μm_eV": 5.91, "direct_absorption_at_589_nm_per_μm": 0, "efficiency_of_an_ideal_solar_cell_0.5_μm_thick_by_direct_absorption_percent": 0.0}, "ground_state": {"method": "r²SCAN+U", "program": "dft", "energy_above_hull_meV_per_atom": 0, "magnetic_order": "antiferromagnetic"}, "notes_on_the_results": {"notes": ["Every transition is moved up by 0.93 eV, which makes the least direct gap 4.53 eV, as in HSE06. The band gap in HSE06 is 4.49 eV, and without phonons nothing is absorbed between the two.", "The transition across r²SCAN+U's least direct gap is forbidden or nearly so: its Kane energy 2|p|²/m is under 0.01 eV. The first transition at that point whose mean Kane energy is 1 eV or more lies 1.66 eV higher.", "Direct absorption that is under 1 per μm, but can still matter in a thick piece, begins at the least direct gap of 4.53 eV.", "Some polarisation reaches 1 per μm at 5.16 eV, and at 5.82 eV all of them do, a spread of 0.66 eV. The first polarisation lies at 21° from a and the last at 27° from c, 87° apart. In between, the strongest absorption falls back to 1.5 per μm, at 5.42 eV.", "Up to 12 eV, the mean ε₂, smoothed, has peaks of 2.0 at 7.4 eV, 3.5 at 9.8 eV and 3.1 at 11.6 eV."]}, "run_times": {"this_property": ["HSE06 single point with band energies (38 atoms, 18 k-points, bands at 7 k-points, spin-polarised): 2.0 min on 16 vCPUs (AMD EPYC).", "r²SCAN+U single point with independent-particle optics, 2 runs (38 atoms, 120 k-points, spin-polarised): 3.4 min (1 k-point for the optics, 70 empty bands) and 33 min (107 empty bands) on 16 vCPUs (AMD EPYC).", "Together these used 10 vCPU-hours."]}}